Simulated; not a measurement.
{"formula": "Ba2SrMoO6", "space_group": "Fm-3m", "property": "relaxed structure and formation energy", "method": {"name": "r²SCAN", "program": "dft", "known_error": "On oxides and halides in our tests, it missed measured formation enthalpies by 0.07 eV per atom and volumes by 1% on average. Its competing phases and elements may have used any of our builds. Put on one zero, their energies agreed within 0.13 meV per atom in nine of ten, but about one magnetic run in fifty ended in another state."}, "notes": ["A learned potential took the relaxation's first steps, and DFT finished it. No distortion of lower symmetry was looked for, except any that an order of spins or orbitals brings, so the crystal may be unstable against one.", "The hull is built from a list of measured and predicted phases of these elements, in the same method. Most of those were relaxed by a learned potential and then loosely by DFT, which in a few left the potential's cell as it was.", "In our tests the cohesive energies of 22 transition metals missed by 0.4 eV per atom on average, and a compound carries its elements' errors in proportion.", "The formation energy is relative to bcc Ba, fcc Sr (ferromagnetic in r²SCAN, unlike the real metal; the moments lower that metal by about 8 meV per Sr atom), bcc Mo and O₂ molecules.", "The gap in r²SCAN is typically 20 to 30% too narrow, by our tests."], "values": {"formation_energy_eV_per_atom": -2.845, "energy_above_hull_meV_per_atom": 24, "cohesive_energy_eV_per_atom": 5.7, "band_gap_eV": 2.52, "gap_is_direct": false, "least_direct_gap_eV": 2.56, "density_g_per_cm3": 5.79, "volume_Å3_per_atom": 15.88, "magnetic_order": "none", "dimensions_of_bonding": 3, "is_polar": false, "nearest_neighbours_Å": {"Mo–O": 1.92, "Sr–O": 2.38, "Ba–O": 3.05}, "neighbours": {"Ba": "12 O at 3.05 Å [BaO₁₂ cuboctahedron]", "Sr": "6 O at 2.38 Å [SrO₆ octahedron]", "Mo": "6 O at 1.92 Å [MoO₆ octahedron]", "O": "1 Mo at 1.92 Å, 1 Sr at 2.38 Å and 4 Ba at 3.05 Å"}, "shortest_distances_of_other_pairs_Å": {"Ba–Sr": 3.72, "Ba–Mo": 3.72}, "lowest_mixture_of_other_formulas": [{"formula": "Ba2MoO5", "space_group": "Pna2_1", "share_of_atoms": 0.8, "formation_energy_eV_per_atom": -2.823, "structure_is_by_analogy": true}, {"formula": "SrO", "space_group": "Fm-3m", "share_of_atoms": 0.2, "formation_energy_eV_per_atom": -2.976, "structure_is_from": "the Materials Project"}], "energy_above_that_mixture_meV_per_atom": 8}, "structure": {"cell": {"a": 8.596}, "sites": [["Ba", "8c", 0.25, 0.25, 0.25], ["Sr", "4a", 0, 0, 0], ["Mo", "4b", 0.5, 0.5, 0.5], ["O", "24e", 0.277, 0, 0]], "relaxed_in": "r²SCAN", "before_relaxation": {"source": "a calculated one from the Open Quantum Materials Database", "space_group": "Fm-3m", "cell": {"a": 8.597}, "sites": [["Ba", "8c", 0.25, 0.25, 0.25], ["Sr", "4a", 0, 0, 0], ["Mo", "4b", 0.5, 0.5, 0.5], ["O", "24e", 0.2752, 0, 0]]}}, "notes_on_the_results": {"notes": ["Through its 12 O, Ba shares faces with 6 Ba, 4 Sr and 4 Mo, and corners with 12 Ba. Through its 6 O, Sr shares faces with 8 Ba, and corners with 6 Mo. Through its 6 O, Mo shares faces with 8 Ba, and corners with 6 Sr.", "The crystal lies 24 meV per atom above another structure of this formula, one from Alexandria in space group P2_1/c. That structure has a formation energy of −2.869 eV per atom and 15.8 Å³ per atom, and is listed with 20 atoms in its primitive cell. On its own mesh of k-points, that structure's gap is 2.6 eV in r²SCAN.", "No moments survive from a start with parallel spins.", "The band gap is indirect, from Γ to X. The least direct gap lies at X."]}, "run_times": {"relaxation_and_ground_state": ["The learned potential PET-MAD, first guess at the structure, which DFT may not use (10 atoms): 13 s on 4 vCPUs (AMD EPYC).", "r²SCAN single point, 2 runs (10 atoms): 7 s (4×4×4 k-mesh, spin-polarised) and 7 s (6×6×6 k-mesh) on 4 vCPUs (AMD EPYC).", "r²SCAN relaxation (10 atoms, 4×4×4 k-mesh, 4 steps): 8 s on 4 vCPUs (AMD EPYC).", "r²SCAN single point with band energies, 3 runs (10 atoms, 4×4×4 k-mesh): from 5 s (bands at 6 k-points) to 6 s (bands at 12 k-points) on 4 vCPUs (AMD EPYC), summing to 17 s.", "Together these used 3.5 vCPU-minutes."]}}